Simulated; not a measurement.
{"formula": "Sr2Ag2IrO6", "space_group": "C2/m", "property": "band gap and magnetic moments under pressure", "method": {"name": "r²SCAN, from cells of slightly less and more volume with the shape and atoms relaxed, at 0 K", "program": "dft", "known_error": "In our tests of r²SCAN on nine mostly stiff crystals without moments, the gap's dE/d ln V was on average 1.0 eV from the measured one and its dE/dP 7 meV per GPa, though a soft crystal's error per GPa can be many times that, and those tests say nothing of a magnet's slopes."}, "notes": ["The slopes leave out spin–orbit coupling, which can change them.", "The remaining notes are on the crystal's structure and ground state.", "The magnetic orders were compared without spin–orbit coupling, which is strong on Ir, and can change which is lowest.", "r²SCAN can choose the wrong magnetic order, or give one to a crystal that really has none."], "caution": "Some of these results are doubtful; see the notes after them.", "values": {"gap_slope_with_pressure_meV_per_GPa": 4.1, "gap_slope_with_log_volume_eV": -0.2, "least_direct_gap_slope_with_log_volume_eV": -0.2, "log_moment_slope_with_log_volume": 0.08, "hydrostatic_bulk_modulus_GPa": 48.5}, "structure": {"cell": {"a": 6.068, "b": 10.602, "c": 6.169, "beta": 94.2}, "sites": [["Ag", "4g", 0, 0.1373, 0], ["Sr", "4h", 0, 0.335, 0.5], ["Ir", "2c", 0, 0, 0.5], ["O", "4i", 0.2745, 0, 0.6667], ["O", "8j", 0.1184, 0.1361, 0.3233]], "relaxed_in": "r²SCAN", "starting_structure": "a calculated one from the Alexandria database"}, "ground_state": {"method": "r²SCAN", "program": "dft", "energy_above_hull_meV_per_atom": 102, "band_gap_eV": 0.44, "band_gap_with_spin_orbit_eV": 0.44, "magnetic_order": "antiferromagnetic"}, "notes_on_the_results": {"notes": ["With 2% less and more volume (steps of 0.02 in ln V), and the shape and atoms relaxed, in the same magnetic order, the pressure changes by +0.96 and −0.99 GPa, which is a bulk modulus of 48.5 GPa. Each 1% of volume changes a by 0.25%, b by 0.26% and c by 0.58%, and the angles too.", "The r²SCAN gap changes by +4 meV when squeezed and by −4 meV when stretched, so dE/d ln V is −0.20 eV and dE/dP is 4.1 meV per GPa.", "The gap stays direct, so the least direct gap has nearly the same slope.", "The integral of the spin density's size, which is 0.27 μB per atom, changes by −0.16% when squeezed and by +0.14% when stretched, so d ln m/d ln V is 0.08.", "Its elastic constants didn't settle whether the structure is mechanically stable, and these results are for it with its symmetry kept.", "A slope of under 1 eV in the volume is within the method's error, so even its sign is unsure.", "The remaining notes are on the crystal's structure and ground state.", "Without a U, the gap in r²SCAN of a compound with moments on an open d shell can be several times too narrow."]}, "run_times": {"this_property": ["r²SCAN relaxation in a fixed cell, 9 runs (22 atoms, 96 k-points, spin-polarised): from 38 s (3 steps) to 86 s (4 steps) on 16 vCPUs (AMD EPYC), summing to 9.1 min.", "r²SCAN single point with band energies, 3 runs (22 atoms, 96 k-points, spin-polarised): from 21 s to 41 s (both of those: bands at 50 k-points) on 16 vCPUs (AMD EPYC), summing to 97 s.", "Together these used 2.8 vCPU-hours."]}}